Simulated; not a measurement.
{"material": "amorphous Ta₈₄Zr₁₆ oxide", "family": "optical oxide films and glasses", "design": {"base": "Ta", "second": "Zr", "second_percent": 16, "third": null, "third_percent": 0, "fourth": null, "fourth_percent": 0}, "nominal_atomic_percent": {"O": 70.76, "Ta": 24.56, "Zr": 4.68}, "method": "One cell of this glass, which learned potentials quenched from the melt and DFT then relaxed. One cell's values scatter about the glass's. Springs kept the hot anions from pairing. So fast a quench leaves more disorder than a real glass has, and the composition may really crystallise or unmix. VASP then calculated the cells in r²SCAN+rVV10 at one k-point, without spin. A learned potential proposes how the ions follow a strain or a field, and directions in which it slides are pinned. That can leave one cell's modulus a fifth too high. The moduli are Voigt's averages, an upper bound. Neighbours are counted within 1.32 times the cation's usual distance to its three nearest anions, and their means are over the cations. The mean bond length averages each kind of bond's median. The formation energy is from the elements' crystals and molecules, with no correction. The electrons' responses are plain r²SCAN's. The spectrum is of independent electrons on a finer mesh, with the empty bands raised by HSE06's shift. Tauc's line is fitted where α is 30,000 to 200,000 per cm, and no gap is given where it ends well below the cells' lowest transitions. The index is at 633 nm, from ε∞ in a finite field, with that spectrum's dispersion.", "check_against_measurements": {"summary": "Against measurements on dense films and bulk glasses of oxides and oxynitrides, this method's mean error, and its root-mean-square error in a change, were: density 1% low and 5% (45 cases); Young's modulus 18% low and 21% (29 cases); index 1% high and 3% (34 cases); dielectric constant κ 3% low and 37% (76 cases); Tauc gap 13% low and 23% (31 cases, and 1 with no value). Over amorphous materials of all sorts, they were 1% high and 2% for 50 bond lengths, and 1% high and 13% for 53 coordination numbers. No formation energy or thermal conductivity was compared.", "properties": {"density": {"bar": "met", "least_change_taken_as_resolved": "12%"}, "Young's modulus": {"bar": "missed, with an error in a change of 21% (23% among films), against a bar of 11% and 64% for predicting no change", "least_change_taken_as_resolved": "26%"}, "refractive index": {"bar": "missed, with an error in a change of 4.1% among films, against a bar of 3.5% and 19% for predicting no change", "least_change_taken_as_resolved": "7%"}, "dielectric constant κ": {"bar": "missed, with an error in a change of 37% (45% among films), against a bar of 15% and 90% for predicting no change", "least_change_taken_as_resolved": "57%"}, "Tauc gap": {"bar": "missed, with an error in a change of 23%, against a bar of 9% and 39% for predicting no change", "least_change_taken_as_resolved": "26%"}, "mean bond length": {"bar": "missed, with an error in a change of 2.7% among films, against a bar of 2% and 22% for predicting no change", "least_change_taken_as_resolved": "4%"}, "mean coordination number": {"bar": "missed, with an error in a change of 13% (15% among films), against a bar of 10% and 69% for predicting no change", "least_change_taken_as_resolved": "17%"}}}, "atoms_in_the_cell": {"O": 70, "Ta": 24, "Zr": 5}, "density_g_per_cm3": 6.954, "youngs_modulus_gpa": 84.402, "mean_coordination": 5.655, "mean_bond_length_angstrom": 1.982, "formation_energy_ev_per_atom": -3.102, "bulk_modulus_gpa": 65.318, "shear_modulus_gpa": 32.851, "failures": [], "structure_from_the_learned_potential": {"cubic_cell_side_angstrom": 11.364, "positions_angstrom": {"O": [[7.091, 9.745, 4.202], [2.402, 11.153, 0.459], [4.135, 8.705, 8.043], [1.213, 10.067, 3.06], [8.83, 4.764, 6.64], [11.335, 1.064, 1.761], [4.272, 4.721, 4.109], [6.875, 7.572, 0.044], [7.272, 8.17, 6.098], [9.519, 8.03, 4.785], [10.85, 9.585, 6.478], [8.92, 11.038, 2.036], [2.242, 10.099, 9.267], [5.79, 10.43, 7.102], [4.653, 3.895, 7.388], [3.584, 2.105, 3.76], [5.405, 1.197, 5.145], [9.265, 2.022, 0.103], [10.818, 3.984, 1.595], [8.186, 0.034, 7.047], [6.56, 3.594, 3.885], [5.072, 3.711, 10.314], [2.533, 10.748, 6.714], [7.469, 5.778, 4.484], [3.572, 10.696, 4.277], [8.922, 5.119, 0.02], [4.273, 5.713, 1.656], [3.628, 1.032, 9.709], [1.21, 4.034, 3.771], [5.314, 6.714, 7.106], [2.624, 2.606, 6.088], [5.791, 7.306, 3.619], [2.046, 8.111, 0.077], [0.18, 6.042, 10.11], [9.556, 3.637, 9.248], [10.134, 0.131, 4.463], [3.258, 8.058, 2.497], [2.865, 2.712, 0.767], [1.09, 6.231, 2.239], [10.169, 7.06, 7.648], [5.257, 3.239, 1.785], [0.549, 4.541, 7.859], [1.06, 8.161, 4.628], [8.483, 10.428, 10.667], [5.548, 10.257, 9.831], [11.101, 9.749, 0.697], [0.142, 0.179, 7.831], [2.753, 6.04, 8.773], [4.306, 1.101, 7.273], [0.523, 3.291, 10.551], [3.584, 8.155, 5.36], [6.248, 9.882, 0.971], [1.33, 8.002, 7.178], [9.605, 3.816, 3.992], [2.393, 5.521, 5.937], [7.612, 2.342, 5.876], [6.363, 1.825, 8.426], [9.682, 6.286, 2.385], [2.675, 3.218, 9.297], [8.03, 8.317, 2.337], [9.322, 7.636, 10.808], [6.297, 0.668, 2.637], [0.053, 9.077, 9.387], [2.594, 5.274, 11.292], [11.008, 5.9, 4.987], [6.995, 5.533, 1.759], [7.176, 8.33, 8.906], [0.321, 0.33, 10.475], [10.316, 2.271, 6.689], [1.455, 0.926, 4.667]], "Ta": [[0.299, 0.255, 3.383], [5.422, 2.122, 3.356], [7.292, 10.331, 2.43], [2.535, 6.773, 1.285], [1.073, 9.931, 7.677], [10.532, 7.441, 9.436], [10.962, 5.105, 3.129], [6.973, 9.343, 10.602], [10.196, 3.851, 7.576], [5.769, 5.547, 3.192], [8.306, 6.689, 0.953], [4.107, 4.026, 0.5], [6.533, 0.916, 6.805], [6.031, 8.41, 7.463], [10.092, 3.621, 11.236], [4.577, 2.707, 8.662], [11.096, 7.595, 5.82], [3.295, 0.86, 5.458], [1.287, 9.908, 11.077], [8.132, 3.978, 5.051], [2.673, 4.053, 4.898], [7.715, 7.878, 4.293], [1.621, 4.805, 9.452], [2.683, 9.022, 4.002]], "Zr": [[3.327, 6.991, 7.03], [10.04, 0.203, 6.442], [9.986, 0.092, 0.328], [4.107, 10.742, 8.532], [1.957, 1.565, 10.735]]}}, "structure_relaxed_by_dft": {"cubic_cell_side_angstrom": 11.222, "positions_angstrom": {"O": [[7.358, 9.869, 4.289], [2.45, 10.798, 0.272], [4.155, 8.53, 7.888], [0.943, 9.792, 3.163], [7.899, 4.961, 6.859], [0.353, 0.967, 1.201], [4.026, 5.112, 4.381], [6.503, 7.469, 0.415], [7.458, 8.159, 6.239], [9.533, 7.789, 4.503], [10.609, 9.361, 6.211], [9.529, 10.749, 2.001], [2.248, 9.932, 8.784], [5.932, 10.192, 7.218], [4.054, 3.622, 6.97], [3.957, 2.431, 4.195], [5.359, 0.618, 4.937], [9.096, 1.762, 11.168], [10.607, 3.678, 1.583], [8.268, 0.312, 6.833], [6.33, 3.933, 4.085], [4.972, 3.427, 10.121], [2.146, 10.558, 6.094], [7.424, 5.922, 4.503], [3.491, 10.472, 3.886], [8.71, 5.004, 0.168], [4.263, 5.445, 1.763], [3.555, 0.982, 9.528], [1.195, 4.141, 3.921], [5.254, 6.488, 6.899], [2.079, 2.211, 5.884], [5.745, 7.51, 3.742], [2.338, 7.889, 11.027], [0.275, 6.063, 10.426], [9.282, 3.779, 9.148], [10.24, 0.815, 4.314], [3.266, 7.862, 2.354], [2.926, 2.523, 0.85], [1.136, 5.975, 1.937], [9.62, 6.598, 8.524], [5.384, 2.852, 1.919], [0.337, 4.483, 8.056], [1.081, 7.468, 4.219], [8.469, 10.164, 10.315], [5.431, 9.939, 9.948], [11.045, 9.119, 0.173], [0.028, 0.449, 7.4], [2.619, 6.044, 8.698], [4.118, 0.893, 7.047], [0.408, 3.197, 10.501], [3.457, 8.04, 5.235], [6.592, 10.077, 1.103], [1.345, 7.974, 6.883], [9.454, 4.166, 3.993], [2.088, 5.327, 6.176], [7.243, 2.214, 5.314], [6.16, 1.845, 8.084], [9.705, 6.234, 2.277], [2.491, 3.099, 9.179], [8.026, 8.276, 2.412], [8.844, 7.712, 10.986], [7.079, 0.938, 2.825], [0.038, 8.868, 8.949], [2.818, 4.995, 11.115], [10.48, 5.841, 6.068], [6.798, 5.401, 1.97], [6.937, 7.893, 9.036], [0.391, 0.124, 10.025], [9.564, 3.196, 6.384], [1.759, 1.048, 3.723]], "Ta": [[0.283, 0.292, 2.967], [5.854, 2.107, 3.674], [7.741, 10.362, 2.516], [2.643, 6.526, 1.111], [0.818, 9.934, 7.316], [10.399, 7.509, 9.965], [10.901, 4.879, 2.889], [6.925, 9.049, 10.669], [9.71, 4.853, 7.631], [5.542, 5.71, 3.413], [8.092, 6.519, 1.197], [4.29, 3.714, 0.626], [6.461, 0.726, 6.608], [6.039, 8.084, 7.458], [9.779, 3.454, 10.962], [4.288, 2.546, 8.419], [11.092, 7.545, 5.595], [3.197, 0.755, 5.123], [1.496, 9.563, 10.562], [8.013, 4.117, 5.187], [2.641, 3.908, 5.156], [7.679, 7.909, 4.371], [1.545, 4.769, 9.447], [2.591, 8.807, 3.808]], "Zr": [[3.223, 6.852, 6.893], [9.904, 1.218, 6.2], [9.973, 11.116, 11.2], [4.206, 10.51, 8.505], [1.822, 1.504, 10.703]]}}, "run_times": ["melt and quench on the learned potential PET-MAD-S 1.6 (with VASP's single points, to correct its pressure), 6 runs (96 to 99 atoms): 4,918 to 5,820 s each on 4 vCPUs (AMD EPYC).", "r²SCAN+rVV10 relaxation in VASP, 6 runs (96 to 99 atoms): 675 to 1,423 s each on 16 vCPUs (AMD EPYC, Intel Xeon).", "r²SCAN response to a field in VASP, 4 runs (96 to 99 atoms): 1,618 to 2,740 s each on 16 vCPUs (AMD EPYC, Intel Xeon).", "r²SCAN response to a field in VASP (again, by damped steps, as the Born charges had missed their sum rule) (99 atoms): 4,318 s on 16 vCPUs (AMD EPYC).", "r²SCAN+rVV10 force constants in VASP, 4 runs (96 to 99 atoms): 504 to 664 s each on 16 vCPUs (AMD EPYC, Intel Xeon).", "r²SCAN+rVV10 elastic constants in VASP, 6 runs (96 to 99 atoms): 1,121 to 1,458 s each on 16 vCPUs (AMD EPYC).", "HSE06 levels in VASP, 4 runs (96 to 99 atoms): 208 to 358 s each on 16 vCPUs (AMD EPYC, Intel Xeon).", "r²SCAN optical spectrum in VASP, 4 runs (96 to 99 atoms): 808 to 982 s each on 16 vCPUs (AMD EPYC, Intel Xeon)."]}